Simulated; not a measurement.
{"formula": "Sr3Th2PuN6", "space_group": "C2/m", "property": "magnetic ground state among collinear orders", "method": {"name": "r²SCAN", "program": "dft", "known_error": "On compounds of Ce, Yb and the actinides in our tests, it told rightly whether a magnet has a net moment or is an antiferromagnet in 29 of 41, and gave moments to 30 of 43 that have no magnetic order."}, "notes": ["The moments are spins alone, and a site's is that within a sphere whose radius is about 0.4 of its atom's shortest bond.", "A label such as N1 counts that element's sites, in the structure's order.", "The values with spin–orbit coupling rest on a further run, with no atom moved and the spins started along c. All the others leave it out. A small change in an actinide's spin doesn't show that the coupling matters little.", "A partly filled 5f shell has several states in r²SCAN, and a calculation can end in one that is up to 0.1 eV per atom above the lowest, with another gap and another ranking of the magnetic orders.", "The moments on plutonium are the spins alone, without the orbital moment, which opposes the spin and is usually as large or larger. The real moments on plutonium, and their order, may be quite different, or they may vanish.", "r²SCAN puts the filled 5f levels of plutonium too high and the empty ones too low, so the real gap may be much wider than r²SCAN's."], "caution": "Some of these results are doubtful; see the notes after them.", "values": {"magnetic_order": "ferromagnetic", "kind_of_order_is_decided_in_this_method": false, "net_moment_μB_per_formula_unit": 4.0, "magnetisation_T": 0.22, "site_moments_μB": {"Pu": 3.73, "N1": -0.03, "N2": -0.05}, "with_spin_orbit": {"sizes_of_spin_moments_μB": {"Pu": 3.52}, "net_spin_moment_μB_per_formula_unit": 3.83}, "without_it_on_the_same_k_points": {"sizes_of_spin_moments_μB": {"Pu": 3.73}, "net_spin_moment_μB_per_formula_unit": 4.0}, "list_of_orders": [{"order": "spins opposed in 2/3 of the Pu–Pu pairs at 6.37 Å, none at 6.42 Å and all at 7.39 Å", "energy_meV_per_magnetic_atom": -0.1}, {"order": "spins opposed in 2/3 of the Pu–Pu pairs at 6.37 Å, all at 6.42 Å and none at 7.39 Å", "energy_meV_per_magnetic_atom": -0.1}, {"order": "parallel spins", "energy_meV_per_magnetic_atom": 0}, {"order": "spins opposed in none of the Pu–Pu pairs at 6.37 Å, all at 6.42 Å and all at 7.39 Å", "energy_meV_per_magnetic_atom": 0.3}]}, "structure": {"cell": {"a": 6.37, "b": 11.036, "c": 6.416, "beta": 109.38}, "sites": [["Sr", "2a", 0, 0, 0], ["Sr", "4g", 0, 0.3361, 0], ["Th", "4h", 0, 0.1659, 0.5], ["Pu", "2d", 0, 0.5, 0.5], ["N", "4i", 0.2409, 0, 0.7113], ["N", "8j", 0.2303, 0.3383, 0.707]], "relaxed_in": "r²SCAN", "starting_structure": "a calculated one from the Alexandria database"}, "ground_state": {"method": "r²SCAN", "program": "dft", "energy_above_hull_meV_per_atom": 18}, "notes_on_the_results": {"notes": ["By their coarse meshes of k-points, the list's energies can be several meV off.", "The magnetic order is undecided, since the lowest states are too close to rank with confidence. One of them has opposed spins and no net moment, and the values are for another.", "This is the lowest state found from six collinear starts. The list's distances and energies, per Pu, are from rougher runs with fewer k-points, on the structure relaxed from parallel spins. With the full k-points, and relaxed only where that promised a gain, the best other state lies 0.5 meV per Pu higher. The gap depends on the order: in r²SCAN and on the same k-points, another state, with opposed spins and no net moment, has a gap that is 0.27 eV wider. The list leaves out further states, from +1.5 up."]}}